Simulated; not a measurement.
{"property": "binding energies and charge levels of a defect pair", "host": "wurtzite GaN", "formula": "GaN", "space_group": "P6_3mc", "defect": "Li on a site of Ga next to Li on a site of Ga", "symbol": "Li_Ga–Li_Ga", "method": "The defects' values and the gaps are calculated by DFT, and not measured. The main ones are the hybrid HSE06's, with r²SCAN's beside them where those were obtained. The program is the DFT code, a plane-wave PAW code, at 420 eV, with one mean-value k-point in each supercell. In every functional the cell is held at r²SCAN's lattice, and the host's sites and the distances between them are r²SCAN's. At each charge r²SCAN relaxed many starts in the small cell (sites, bonds made or broken, spins and random moves), and the best of those in the main cell. HSE06 then relaxed the best few at the charges that might be stable, with further starts where a carrier might settle on one atom. Charged cells have Kumagai and Oba's correction (Phys. Rev. B 89, 195205), by our own code, with the static permittivity. Band edges are the perfect crystal's in the same functional, a hybrid's from a coarse mesh plus r²SCAN's change to a fine one, and they aren't shifted to the measured gap. As a check of the size, r²SCAN's lowest structures were relaxed again in the large cell. There is no spin–orbit coupling, dispersion term or vibrational energy. Each run's spin is collinear and fixed. Open shells with no net spin were tried only on dangling bonds in a covalent crystal, or where some moments had turned over by themselves. Holes on separate anions were mostly tried only with parallel spins, so their net spin is undecided.", "known_error": "Against 60 measured levels of pairs, most of them in Si and none a deep one in an oxide, this method's HSE06 missed by 0.09 eV on average and by at most 0.42, so close levels or spins may be in the wrong order, and 14 of the 60 came out metastable or at or beyond a band's edge. Against 18 measured binding energies HSE06 missed by 0.21 eV on average and by at most 0.74, nearly always binding too strongly. Other functionals' values weren't checked against measurements. Levels in wide-gap oxides and nitrides are probably less sure, since they move with the share of exact exchange. The large cell moved about 95% of r²SCAN's levels and bindings by 0.09 eV or less, though it tends to move a layered host's further. Searching 61 defects again, with three times the random moves, found a lower state in HSE06 for 5 of them, by 0.2 to 0.5 eV, and at 7 of 183 stable charges.", "definitions": "The two parts are nearest neighbours of their kinds of site, and an interstitial lies beside its partner or on an atom beside it. A binding energy is the separate parts' energy less the pair's, so it's positive where they attract. At a fixed charge the parts share it in the cheapest way that their counted states allow, which may leave a hole (h⁺) or an electron (e⁻) to the crystal. At a given Fermi level each has its own stable charge, and electrons come and go at that level. A neutral defect is the lowest of its neutral state and its charged ones with their carriers given to the crystal, at the band's edge or self-trapped. Each charge has the lowest sites, shape and spin that were found for it, so a level may join states on unlike sites. Levels are thermodynamic. Stable charges, structures and unlabelled values are HSE06's. A level at or just beyond an edge is of a localised state, and may lie inside the real gap, above all where HSE06's is too narrow. Another functional's values are for the same charges, from its own valence band, and may lie outside its own gap. They're left out where no such state was obtained in it, or its lowest isn't counted. A state isn't counted if a carrier has over 30% of its weight spread on the far half of the atoms, so shallow, hydrogen-like levels are missing, and such a donor or acceptor shows as charged across the gap. Nor is one in which the host breaks down at an extreme charge, by joining its anions with more holes than the parts bring or by further atoms leaving their sites, though most that have a milder charge's shape do count, as do most pairs with v_O at +2. Such states weren't searched in full. A state's energy is its cell's less the perfect cell's, with its electrons exchanged at the valence band's top and no reservoir for its atoms. Its nearest atoms are in Å from its middle. An atom's moment is the spin in its share of the cell, which can be a neighbour's dangling bond's. A small v is a vacancy.", "notes_with_values_in_HSE06_unless_they_name_another_method": ["Some of these results are doubtful; see the notes after them."], "band_gap_eV": {"HSE06": 3.2, "r2SCAN": 2.35}, "binding_energies": {"at_fixed_charge": [{"reaction": "Li_Ga(0) + Li_Ga(0) → Li_Ga–Li_Ga(0)", "binding_eV": {"HSE06": 1.8, "r2SCAN": 0.87, "r2SCAN_in_the_large_cell": 0.87}}, {"reaction": "Li_Ga(-1) + Li_Ga(0) → Li_Ga–Li_Ga(-1)", "binding_eV": {"HSE06": 1.09, "r2SCAN": 0.43, "r2SCAN_in_the_large_cell": 0.43}}, {"reaction": "Li_Ga(-2) + Li_Ga(-1) → Li_Ga–Li_Ga(-3)", "binding_eV": {"HSE06": -0.31, "r2SCAN": -0.38, "r2SCAN_in_the_large_cell": -0.36}}, {"reaction": "Li_Ga(-2) + Li_Ga(-2) → Li_Ga–Li_Ga(-4)", "binding_eV": {"HSE06": -1.99, "r2SCAN": -1.96, "r2SCAN_in_the_large_cell": -1.92}}], "by_fermi_level_in_HSE06": [{"fermi_level": "the valence band's top", "reaction": "Li_Ga(+1) + Li_Ga(+1) + 2 e⁻ → Li_Ga–Li_Ga(0)", "binding_eV": {"HSE06": 1.7}}, {"fermi_level": "mid-gap", "reaction": "Li_Ga(-2) + Li_Ga(-2) → Li_Ga–Li_Ga(-3) + e⁻", "binding_eV": {"HSE06": -0.74}}, {"fermi_level": "the conduction band's bottom", "reaction": "Li_Ga(-2) + Li_Ga(-2) → Li_Ga–Li_Ga(-4)", "binding_eV": {"HSE06": -1.99}}], "between_neutral_defects_in_HSE06": {"binding_eV": {"HSE06": 1.8}, "with_their_carriers_in_the_crystal": []}, "further_apart_in_r2SCAN": {"charge": -4, "about": "Some pairings beyond nearest neighbours, on the nearest pair's kinds of site, each relaxed once at its spin, with no search. A negative energy means that it's bound more strongly.", "pairings": [{"sites_apart_Å": 4.5, "energy_above_the_nearest_pair_eV": {"r2SCAN": -0.78}}, {"sites_apart_Å": 4.5, "energy_above_the_nearest_pair_eV": {"r2SCAN": -0.76}}, {"sites_apart_Å": 4.5, "energy_above_the_nearest_pair_eV": {"r2SCAN": -0.73}}]}}, "stable_charges_in_HSE06": [0, -1, -3, -4], "charge_transition_levels": [{"transition": "(0/-1)", "above_valence_band_eV": {"HSE06": 1.3, "r2SCAN": 0.71, "r2SCAN_in_the_large_cell": 0.68}, "below_conduction_band_in_HSE06_eV": 1.9}, {"transition": "(-1/-3)", "above_valence_band_eV": {"HSE06": 1.58, "r2SCAN": 0.89, "r2SCAN_in_the_large_cell": 0.88}, "below_conduction_band_in_HSE06_eV": 1.62}, {"transition": "(-3/-4)", "above_valence_band_eV": {"HSE06": 2.85, "r2SCAN": 2.3, "r2SCAN_in_the_large_cell": 2.28}, "below_conduction_band_in_HSE06_eV": 0.35}], "levels_of_metastable_charges_between": [{"transition": "(-1/-2)", "above_valence_band_eV": {"HSE06": 1.75, "r2SCAN": 0.83}, "below_conduction_band_in_HSE06_eV": 1.45}, {"transition": "(-2/-3)", "above_valence_band_eV": {"HSE06": 1.41, "r2SCAN": 0.96}, "below_conduction_band_in_HSE06_eV": 1.79}], "parts_alone": {"Li_Ga": {"stable_charges_in_HSE06": [1, 0, -1, -2], "charge_transition_levels": [{"transition": "(+1/0)", "above_valence_band_eV": {"HSE06": 0.05, "r2SCAN": -0.15, "r2SCAN_in_the_large_cell": -0.08}, "below_conduction_band_in_HSE06_eV": 3.15}, {"transition": "(0/-1)", "above_valence_band_eV": {"HSE06": 0.59, "r2SCAN": 0.26, "r2SCAN_in_the_large_cell": 0.24}, "below_conduction_band_in_HSE06_eV": 2.61}, {"transition": "(-1/-2)", "above_valence_band_eV": {"HSE06": 1.17, "r2SCAN": 0.72, "r2SCAN_in_the_large_cell": 0.72}, "below_conduction_band_in_HSE06_eV": 2.03}]}}, "states": [{"method": "HSE06", "charge": 2, "stable_for_fermi_levels_eV": null, "net_spin_μB": 0, "structure": "One Li lies on a 4-fold site of Ga, with 4 N at 1.98 to 2.20 Å. One Li lies on a 4-fold site of Ga, with 4 N at 1.98 to 2.09 Å. Those two atoms are 3.04 Å apart.", "energy_eV": {"HSE06": 7168.075}, "of_which_Kumagai_Oba_correction_eV": -0.069}, {"method": "HSE06", "charge": 1, "stable_for_fermi_levels_eV": null, "net_spin_μB": 1, "structure": "One Li lies on a 4-fold site of Ga, with 4 N at 1.99 to 2.18 Å. One Li lies on a 4-fold site of Ga, with 4 N at 1.89 to 2.27 Å. Those two atoms are 2.96 Å apart. Its largest moments, in μB, are 0.81 on N, 0.77 on N, 0.76 on N, -0.76 on N and -0.76 on N. With opposed moments it may be a broken-symmetry stand-in, in which case the true spin state and the gaps to other spins may differ.", "energy_eV": {"HSE06": 7165.947}, "of_which_Kumagai_Oba_correction_eV": -0.045}, {"method": "HSE06", "charge": 0, "stable_for_fermi_levels_eV": [0.0, 1.3], "net_spin_μB": 0, "structure": "One N lies between the sites, with 1 N at 1.24 Å, 1 Li at 2.10 Å and 2 Ga at 2.10 Å. One N lies between the sites, with 1 N at 1.24 Å, 2 Ga at 2.10 to 2.11 Å and 1 Li at 2.23 Å. One Li lies 0.33 Å from a 4-fold site of Ga, with 3 N at 1.93 to 1.94 Å. One Li lies 0.49 Å from a 4-fold site of Ga, with 4 N at 1.85 to 2.23 Å. A 4-fold site of N is empty, 1.10 Å from the N, 2.27 Å from the N and 2.27 Å from the Li. A 4-fold site of N is empty, 2.28 Å from the N, 1.10 Å from the N and 5.20 Å from the Li. The two empty sites are 3.18 Å apart.", "energy_eV": {"HSE06": 7164.598}, "of_which_Kumagai_Oba_correction_eV": 0, "nearest_atoms": ["N -0.01 -0.67 -0.48", "N 1.24 -0.66 -0.48", "Li -2.83 0.82 0.58", "Li 0.37 1.02 0.71", "N 0.62 2.60 -0.22", "N 0.62 0.67 2.52", "N -4.21 -0.29 -0.19", "N -2.54 2.58 -0.19", "N -2.55 0.65 2.49", "Ga 2.12 -0.22 -2.33", "Ga -0.91 -2.27 0.53", "Ga -0.92 -0.21 -2.32", "Ga 2.12 -2.29 0.53", "Ga 4.11 0.87 0.61", "N 0.61 -3.22 -0.18"], "next_state_found": {"method": "HSE06", "higher_by_eV": {"HSE06": 0.34}, "net_spin_μB": 2, "structure": "One Li lies 0.70 Å from a 4-fold site of Ga, with 3 N at 1.90 to 1.94 Å and 2 Ga at 2.66 Å. One Li lies 0.34 Å from a 4-fold site of Ga, with 5 N at 1.94 to 2.40 Å. One N lies 0.98 Å from a 4-fold site of N, with 1 N at 1.17 Å and 2 Li at 1.94 to 2.24 Å. A 4-fold site of N is empty, 1.92 Å from the Li, 3.35 Å from the Li and 2.19 Å from the N. Its largest moments, in μB, are 0.62 on N, 0.25 on Ga, 0.17 on N, 0.14 on Ga and 0.14 on Ga."}}, {"method": "HSE06", "charge": -1, "stable_for_fermi_levels_eV": [1.3, 1.58], "net_spin_μB": 1, "structure": "One N lies between the sites, with 1 N at 1.37 Å, 1 Li at 1.98 Å and 2 Ga at 2.00 to 2.01 Å. One Li lies on a 4-fold site of Ga, with 3 N at 1.94 to 1.95 Å. One Li lies 0.35 Å from a 4-fold site of Ga, with 4 N at 1.89 to 2.04 Å. A 4-fold site of N is empty, 1.02 Å from the N, 2.20 Å from the Li and 2.10 Å from the Li. Of the host's other atoms, these have drawn apart: Ga–N from 1.95 to 3.27 Å. Its largest moments, in μB, are 0.43 on N and 0.41 on N.", "energy_eV": {"HSE06": 7165.897}, "of_which_Kumagai_Oba_correction_eV": 0.377, "nearest_atoms": ["N 0.76 -0.83 -0.58", "Li -1.95 0.58 0.40", "Li 1.35 0.72 0.50", "N 2.13 -0.83 -0.58", "N 1.44 2.40 -0.37", "N 1.43 0.46 2.38", "N -1.73 2.36 -0.35", "N -1.74 0.43 2.34", "N -3.39 -0.51 -0.34", "Ga -0.06 -2.41 0.33", "Ga -0.07 -0.46 -2.37", "N 1.42 -3.44 -0.34"], "next_state_found": {"method": "HSE06", "higher_by_eV": {"HSE06": 0.54}, "net_spin_μB": 1, "structure": "One Li lies 0.66 Å from a 4-fold site of Ga, with 4 N at 1.92 to 2.49 Å and 3 Ga at 2.66 to 2.67 Å. One Li lies 0.33 Å from a 4-fold site of Ga, with 5 N at 1.95 to 2.42 Å. One N lies 0.91 Å from a 4-fold site of N, with 1 N at 1.17 Å and 2 Li at 1.93 to 2.24 Å. A 4-fold site of N is empty, 1.87 Å from the Li, 3.35 Å from the Li and 2.26 Å from the N. Its largest moments, in μB, are 0.60 on N and 0.17 on N."}}, {"method": "HSE06", "charge": -2, "stable_for_fermi_levels_eV": null, "net_spin_μB": 2, "structure": "One Li lies on a 4-fold site of Ga, with 4 N at 1.92 to 2.36 Å. One Li lies on a 4-fold site of Ga, with 4 N at 1.98 to 2.16 Å. Those two atoms are 3.23 Å apart. Its largest moments, in μB, are 0.83 on N and 0.78 on N.", "energy_eV": {"HSE06": 7167.646}, "of_which_Kumagai_Oba_correction_eV": 1.044}, {"method": "HSE06", "charge": -3, "stable_for_fermi_levels_eV": [1.58, 2.85], "net_spin_μB": 1, "structure": "One Li lies on a 4-fold site of Ga, with 4 N at 1.99 to 2.08 Å. One Li lies on a 4-fold site of Ga, with 4 N at 1.99 to 2.08 Å. Those two atoms are 3.19 Å apart. Its largest moments, in μB, are 0.82 on N.", "energy_eV": {"HSE06": 7169.056}, "of_which_Kumagai_Oba_correction_eV": 2.054, "nearest_atoms": ["Li 1.60 0.00 0.00", "Li -1.60 0.00 0.00", "N -1.59 1.86 -0.72", "N 1.59 1.86 -0.72", "N -1.60 -0.08 2.00", "N 1.59 -0.09 2.00", "N 3.22 -1.04 -0.71", "N -3.22 -1.04 -0.72", "N 0.00 -1.10 -0.77"]}, {"method": "HSE06", "charge": -4, "stable_for_fermi_levels_eV": [2.85, 3.2], "net_spin_μB": 0, "structure": "One Li lies on a 4-fold site of Ga, with 4 N at 1.94 to 2.10 Å. One Li lies on a 4-fold site of Ga, with 4 N at 1.96 to 2.07 Å. Those two atoms are 3.08 Å apart.", "energy_eV": {"HSE06": 7171.907}, "of_which_Kumagai_Oba_correction_eV": 3.441, "nearest_atoms": ["Li 0.78 -0.45 1.25", "Li -0.78 0.45 -1.25", "N -0.84 0.48 0.71", "N 0.80 -2.40 0.62", "N 2.49 0.50 0.62", "N 0.89 -0.51 -1.98", "N -2.47 -0.51 -1.98", "N -0.79 2.39 -1.98", "N 0.81 -0.47 3.35"]}], "search": {"charges_tried": [-6, -5, -4, -3, -2, -1, 0, 1, 2, 3, 4], "r2SCAN_relaxations_in_the_small_cell": 498, "r2SCAN_relaxations_in_the_main_cell": 56, "HSE06_relaxations": 46}, "host_crystal": {"lattice": "relaxed in r²SCAN", "primitive_cell_Å": ["3.1830 0.0000 0.0000", "-1.5915 2.7566 0.0000", "0.0000 0.0000 5.1833"], "atoms_Å": ["Ga 0.0000 1.8377 0.0001", "Ga 1.5915 0.9189 2.5917", "N 0.0000 1.8377 1.9530", "N 1.5915 0.9189 4.5447"], "static_permittivity_in_r2SCAN_xx_yy_zz": [9.6, 9.6, 10.6], "supercells": {"small": {"atoms": 72, "nearest_image_Å": 9.9}, "main": {"atoms": 156, "nearest_image_Å": 12.6, "matrix": [[3, -1, 1], [-2, -3, 2], [1, -2, -2]], "k_point": [0.23, 0.27, 0.25]}, "large": {"atoms": 312, "nearest_image_Å": 16.4}}}, "notes_on_the_results": {"notes_with_values_in_HSE06_unless_they_name_another_method": ["Li_Ga–Li_Ga(0) has more of the host's atoms off their sites than at -4, so its further carriers may be held by the rearranged host as much as by the defect.", "Li_Ga–Li_Ga(-1) has more of the host's atoms off their sites than at -4, so its further carriers may be held by the rearranged host as much as by the defect.", "Li_Ga–Li_Ga(-4) has a charge correction of 3.4 eV, so its energy is less sure.", "Li_Ga–Li_Ga(+1) has a state in which atoms of the host have joined or left their sites to take the further holes, which isn't counted. It would lie under the less positive charges for a Fermi level below 1.31 eV.", "Li_Ga–Li_Ga(+2) has a state in which atoms of the host have joined or left their sites to take the further holes, which isn't counted. It would lie under the less positive charges for a Fermi level below 0.51 eV.", "Li_Ga–Li_Ga(+3) has a state in which atoms of the host have joined or left their sites to take the further holes, which isn't counted. It would lie under the less positive charges for a Fermi level below 0.33 eV.", "Li_Ga(+1) has another spin within 0.1 eV, so its spin is undecided.", "Li_Ga(+3) has a state in which atoms of the host have joined or left their sites to take the further holes, which isn't counted. It would lie under the less positive charges for a Fermi level below 0.22 eV.", "Li_Ga(+4) has a state in which atoms of the host have joined or left their sites to take the further holes, which isn't counted. It would lie under the less positive charges for a Fermi level below 0.18 eV."]}, "run_times": ["search of many r²SCAN relaxations, four at a time, in the small cell, 13 runs (72 atoms): 284 to 1,414 s each on 16 vCPUs (AMD EPYC).", "r²SCAN relaxation, in the main cell, 61 runs: 49 to 452 s each on 8 vCPUs (AMD EPYC, Intel Xeon).", "HSE06 band edges, in the primitive cell (4 atoms): 11 s on 32 vCPUs (AMD EPYC).", "r²SCAN band edges, in the primitive cell, 2 runs (4 atoms): 6 to 9 s each on 32 vCPUs (AMD EPYC).", "HSE06 relaxation, in the main cell, 47 runs: 6 to 26 s each on one H100.", "r²SCAN relaxation, in the large cell: 58 s on 32 vCPUs (AMD EPYC).", "r²SCAN relaxation, in the large cell, 4 runs: 6 to 10 s each on one H100."]}